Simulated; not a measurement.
{"formula": "Sr6TeSe3S2", "space_group": "C2/m", "property": "Seebeck coefficient against doping and temperature", "of": {"carriers": "holes"}, "method": {"name": "Boltzmann equation at a constant relaxation time, on r²SCAN's bands with spin–orbit coupling and without rVV10", "program": "The DFT code and BoltzTraP2 26.3.1", "known_error": "In our only tests with gaps over 1 eV in r²SCAN, on three oxides and TiCoSb, whose gaps reach 2.2 eV, it fell short of all 14 measured coefficients, typically by a third. Our checks add no k-points between the lines that a note describes, so a value can occasionally be off by several times what they show, above all where many bands cross near an edge, as in a supercell."}, "notes": ["Each mass is that of one parabolic band with as many holes and the same conductivity or Seebeck coefficient.", "The values without an axis are for grains of all orientations side by side. In so low a symmetry the axes are the conductivity's principal ones, which are found anew at each doping and temperature.", "While one sign of carrier conducts, the coefficient depends on how the relaxation time changes with energy, and not on its length. The second set of values has scattering in proportion to the density of states, which in doped crystals missed measurements by more, nearly always falling short, and sometimes had the wrong sign.", "The highest power factor is sought among the dopings of 10¹⁷ to 10²¹ per cm³ that give the coefficient the carriers' own sign, and leave the Fermi level within 0.5 eV of the gap.", "Doping only moves the Fermi level in the static crystal's bands, which is crude at 10²¹ per cm³. Phonon drag and polarons are left out, and whether the crystal can be so doped or so heated isn't calculated.", "The remaining notes are on the crystal's structure and ground state.", "The gap in r²SCAN+rVV10 is typically 20 to 30% too narrow, by our tests.", "With spin–orbit coupling a gap in r²SCAN+rVV10 is usually too narrow, so it needn't be nearer the real one than the gap without."], "structure": {"cell": {"a": 19.232, "b": 4.412, "c": 8.846, "beta": 103.22}, "sites": [["Sr", "4i", 0.1696, 0, 0.5786], ["Sr", "4i", 0.1718, 0, 0.0929], ["Sr", "4i", 0.4969, 0, 0.736], ["Te", "2a", 0, 0, 0], ["Se", "2c", 0, 0, 0.5], ["Se", "4i", 0.3346, 0, 0.1693], ["S", "4i", 0.3317, 0, 0.663]], "relaxed_in": "r²SCAN+rVV10", "starting_structure": "a calculated one from the Alexandria database"}, "values": {"net_doping_per_cm3": [1e+18, 1e+19, 1e+20, 1e+21], "seebeck_coefficient_microvolt_per_K": {"300 K": [444, 253, 103, 27], "600 K": [553, 357, 177, 55], "900 K": [616, 419, 230, 81]}, "seebeck_coefficient_with_scattering_by_density_of_states_microvolt_per_K": {"300 K": [375, 185, 48, 2], "600 K": [475, 280, 106, 9], "900 K": [537, 340, 154, 22]}, "seebeck_coefficient_by_axis_microvolt_per_K": {"best conducting": {"300 K": [446, 256, 104, 27], "600 K": [552, 356, 175, 52], "900 K": [613, 415, 226, 77]}, "second": {"300 K": [444, 253, 104, 18], "600 K": [549, 353, 171, 48], "900 K": [604, 406, 216, 83]}, "third": {"300 K": [427, 236, 95, 41], "600 K": [570, 376, 214, 71], "900 K": [665, 468, 284, 91]}}, "conductivity_over_relaxation_time_1e18_per_ohm_m_s": {"300 K": [0.047, 0.46, 3.8, 21], "600 K": [0.037, 0.36, 3.3, 19], "900 K": [0.03, 0.3, 2.8, 18]}, "conductivity_over_relaxation_time_by_axis_1e18_per_ohm_m_s": {"best conducting": {"300 K": [0.085, 0.83, 7.1, 35], "600 K": [0.067, 0.67, 6.0, 34], "900 K": [0.054, 0.53, 5.0, 31]}, "second": {"300 K": [0.042, 0.41, 3.4, 16], "600 K": [0.033, 0.32, 2.9, 14], "900 K": [0.025, 0.25, 2.3, 13]}, "third": {"300 K": [0.014, 0.13, 0.93, 11], "600 K": [0.011, 0.1, 0.94, 10], "900 K": [0.01, 0.1, 0.98, 9.5]}}, "fermi_level_below_the_valence_band_top_eV": {"300 K": [-0.07, 0.0, 0.09, 0.32], "600 K": [-0.2, -0.08, 0.06, 0.31], "900 K": [-0.37, -0.19, 0.01, 0.29]}, "conductivity_mass_in_electron_masses": {"300 K": [0.6, 0.62, 0.74, 1.4], "600 K": [0.76, 0.77, 0.86, 1.4], "900 K": [0.95, 0.95, 1.0, 1.6]}, "seebeck_mass_in_electron_masses": {"300 K": [0.68, 0.7, 0.8, 0.91], "600 K": [0.79, 0.8, 0.85, 0.92], "900 K": [0.86, 0.87, 0.89, 0.94]}, "highest_power_factor_over_relaxation_time_1e10_W_per_m_K2_s": {"300 K": 4.1, "600 K": 11, "900 K": 17}, "doping_at_that_power_factor_per_cm3": {"300 K": 7e+19, "600 K": 2e+20, "900 K": 3e+20}, "seebeck_coefficient_at_that_power_factor_microvolt_per_K": {"300 K": 123, "600 K": 147, "900 K": 160}, "gap_of_these_bands_eV": 2.22}, "ground_state": {"method": "r²SCAN+rVV10", "program": "dft", "energy_above_hull_meV_per_atom": 30, "magnetic_order": "none"}, "notes_on_the_results": {"notes": ["The bands have a gap of 2.22 eV, against a gap of 2.37 eV without spin–orbit coupling.", "Within 0.3 eV of their top, the valence bands have maxima at Γ (one valley) and at Γ (one valley, 0.17 eV lower).", "The sums count the calculated bands' states within 1.2 eV of the band edges, with BoltzTraP2's limit on the Fermi function's argument (fd._FD_XMAX) set to 60. For the second set, our script finds the mean squared velocity at each energy in bins of 0.005 meV, on up to eight randomly shifted k-meshes.", "BoltzTraP2 interpolated the bands from 1,335 k-points that symmetry leaves distinct, and misses further points near the edges by about 1 meV. The crystal's lattice planes lie up to 9.4 Å apart, so each k-point near a band edge was put on a line of 16 across the zone, at right angles to those planes. As a check, the sums were repeated with lines of half as many, and with a Fourier series that is smoother from one line to the next, each time with other random shifts. That changes the given tables of Seebeck coefficients and conductivities by 1% or less, with a coefficient's size taken as at least 86 μV/K and at most 500."]}, "run_times": {"this_property": ["r²SCAN single point, 2 runs (12 atoms): 15 s (24 k-points) and 35 s (120 k-points) on 4 vCPUs (AMD EPYC).", "r²SCAN single point with band energies (12 atoms, 24 k-points, bands at 64 k-points): 13 s on 16 vCPUs (AMD EPYC).", "r²SCAN single point with band energies (12 atoms, 24 k-points, bands at 32 k-points): 25 s on 4 vCPUs (AMD EPYC).", "r²SCAN+SOC single point with band energies, 3 runs (12 atoms, 24 k-points): from 22 s (bands at 36 k-points) to 1.7 min (bands at 176 k-points) on 16 vCPUs (AMD EPYC), summing to 3.1 min.", "r²SCAN+SOC single point with band energies, 5 runs (12 atoms, 24 k-points, bands at 205 k-points): 64 s to 4.0 min each on 16 vCPUs (Intel Xeon), summing to 15 min.", "BoltzTraP2, band interpolation and Boltzmann transport, 3 runs (12 atoms, 10 bands): from 14 s (673 irreducible k-points) to 17 s (1,335 irreducible k-points) on 4 vCPUs (AMD EPYC), summing to 46 s.", "BoltzTraP2, band interpolation and search for valleys (12 atoms, 10 bands, 316 irreducible k-points): 3 s on 4 vCPUs (Intel Xeon).", "Together these used 5.1 vCPU-hours."]}}